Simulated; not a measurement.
{"film": "amorphous In–Ga–Zn oxide (In:Ga:Zn = 3:2:1)", "defect": "one added H", "method": "Plane-wave PAW DFT in VASP 6.6.1, with the potentials In_d, Ga_d_GW, Zn, O and H, at 450 eV, in a periodic amorphous cell of about 72 metal atoms, made self-consistent at the one k-point (¼, ¼, ¼). Each run begins with a rough one in PBEsol, which in a charged cell gives a BRMIX warning, as it starts from neutral atoms. Every run is a single point at a structure that r²SCAN relaxed in our DFT code, in a cell that a learned potential had quenched. A defect's structure is a minimum from a search about one site. It needn't be the lowest there, nor its charge the stable one. The cell has one defect for about 100 O, and a uniform background cancels any charge. Its O are matched to the perfect film's by the least movement, which also names any vacant site, and a distance from the defect is from the nearest of that site and its H. r²SCAN and LAK are meta-GGAs, and HSE06 is a screened hybrid. A shift is a core electron's binding energy, as XPS sees it, less its element's mean in the perfect cell. An initial-state shift has no hole, and is that of the depth of r²SCAN's 1s level, for the metals too. A shift with the hole comes from the cost in total energy of taking an electron from one atom's O 1s, In 3d, Ga 2p or Zn 2p shell and out of the cell, while the valence electrons relax, without spin, and the atoms and the other core electrons are held. That cost less the 1s level's depth is set against its mean over eight O, or two atoms of that metal, drawn at random from the perfect cell, and the difference is added to the initial-state shift. A defect's cell is aligned with the perfect one on the levels of the half of the atoms that lie furthest from the defect. The atoms described are any hydroxyl's O, the nearest metal to any H on metal and, where electrons are trapped, the nearby metal or pair of metals whose spheres gain most s electrons in r²SCAN. Beside an H, those must also match the metals that hold the electrons in our DFT code. If that leaves no O or no metal, the most changed one is added, which is that within 4 Å whose 1s level the defect moves most, up or down. In, Ga and Zn count as bonded to O within 2.65, 2.35 and 2.5 Å, and to H within 2.45, 2.2 and 2.25, and H to O within 1.3.", "film's_making": "The film is modelled by 8 cubic, periodic and stoichiometric cells of 174 atoms, with no surface and no hydrogen of their own. A learned potential cooled each from a melt, at 10 K/ps from 1,900 to 700 K, at no pressure. r²SCAN relaxed the cells to zero pressure, though a cube keeps a shear stress of about 1 GPa, and aged them: it put a vacancy (neutral, and +2) or a proton at each O, or a hydride beside each metal atom, relaxed, undid that and relaxed again, and kept any form that was over 0.04 eV lower with no O–O or metal–metal bond. A wider search can still find lower ones. A sputtered or ALD film isn't made so, and its structure may differ.", "known_errors": "An initial-state shift can have the wrong sign beside a defect: in our first 450 or so defects, r²SCAN's hole added 0.4 to 1.0 eV at a hydroxyl, and took 0.3 to 1.0 eV from a metal with trapped electrons, 0.2 ± 0.1 from a hydride's metal and 0.1 ± 0.2 from an O beside a vacancy. Beside a charged defect that was alone, with no free carriers, the shifts would be roughly 0.2 eV higher for each positive charge and lower for each negative one, which can be 100% of them, and that isn't added. The few drawn atoms leave the zero of the shifts with a hole unsure by about 0.04 eV, or 8% of a shift of 0.5 eV. In five defects' cells, a cutoff of 600 eV or four k-points moved r²SCAN's shifts by at most 0.01 eV, or 2% of their mean size. Between gases, such shifts were within about 5% of those of PySCF with all electrons, though each metal had only two or three gases. No larger cell was tried, and no second code has repeated a film.", "lab_check": "Against hydroxyls' measured O 1s shifts in eight crystalline hydroxides and oxyhydroxides, r²SCAN's were 14% (0.16 eV) off on average, mostly too small, which passes our bar of 25%. LAK's and HSE06's were 12% off. In amorphous InGaZnO₄, ZnGa₂O₄ and ZnAl₂O₄, seven separations of O 1s from a metal's line, less the same in that metal's own oxide, were 92% (0.23 eV) off in r²SCAN, which misses that bar, though the sources themselves scatter by 0.1 to 0.3 eV. The shifts of metal–metal bonds in GaSe and InSe had the right sign and were 33% too small, but are too few for a test. No shift at a vacancy or a hydride was checked.", "series": "XPS shifts: added H atoms in amorphous In–Ga–Zn oxide (In:Ga:Zn = 3:2:1)", "cell": {"name": "cell 4, site 78", "atoms_with_no_defect": "In36 Ga24 Zn12 O102", "side_Å": 13.03, "film's_density_g/cm³": 6.15}, "charge": "−1", "hydrogen_is": "H on metal", "atoms_within_4_Å_of_the_defect_or_described_below,_by_their_numbers_in_this_cell,_xyz_in_Å": "H 174: 0.00 0.00 0.00; In 27: 1.52 0.62 0.71; Ga 44: -0.26 -1.67 1.02; Zn 71: -1.66 0.21 -1.08; O 98: -1.90 -0.68 0.77; O 79: 1.95 -0.39 -1.39; O 96: -1.37 2.08 -0.64; O 135: 1.49 -1.41 1.63; O 81: -0.37 -0.56 -2.59; O 97: -0.22 -2.69 -0.56; Ga 42: 0.90 -1.93 -1.76; O 78: 0.60 1.11 2.64; Ga 50: 1.13 0.60 -2.77; O 149: 1.42 2.72 0.62; Zn 64: -2.64 0.66 2.03; Ga 51: -0.14 2.97 2.00; In 33: 0.18 3.51 -1.01; O 76: 3.59 0.45 0.61; O 73: 1.18 2.38 -2.56; O 95: -1.05 -2.71 2.28; O 126: -1.85 2.34 2.35; Ga 49: 3.63 -1.21 -0.28; O 152: 2.52 -2.87 -0.61; O 119: -3.43 -0.02 -1.93", "about_this_form": ["This form came from a search for H on metal, which usually isn't the lowest at this charge: in r²SCAN a hydroxyl beside a metal–metal bond is often lower."], "atoms": [{"line": "O 1s of atom 96", "is": "the most changed O within 4 Å", "neighbours_(and_how_many_O_each_metal_has)": "Ga at 1.85 Å (4 O), Zn at 1.95 Å (4 O), In at 2.14 Å (6 O)", "from_the_defect_Å": 2.57, "in_the_perfect_film": "Ga at 1.90 Å (4 O), Zn at 1.99 Å (4 O), Zn at 2.12 Å (4 O), In at 2.24 Å (6 O)", "moved_from_there_Å": 0.25, "initial-state_shift_in_r²SCAN_eV": -0.42, "of_which_the_change_from_the_perfect_film_eV": -0.65, "shift_with_the_hole_eV": {"r²SCAN": -0.36, "LAK": -0.37, "HSE06": -0.38}}, {"line": "In 3d of atom 27", "is": "the nearest metal to an H on metal", "neighbours": "O at 2.07, 2.11, 2.20, 2.23 and 2.36 Å; H at 1.79 Å; nearest metal Ga at 2.92 Å", "from_the_defect_Å": 1.79, "in_the_perfect_film": "O at 2.12, 2.12, 2.14, 2.17, 2.22 and 2.23 Å; nearest metal Ga at 2.86 Å", "moved_from_there_Å": 0.31, "initial-state_shift_in_r²SCAN_eV": 0.14, "of_which_the_change_from_the_perfect_film_eV": 0.17, "shift_with_the_hole_eV": {"r²SCAN": 0.04, "LAK": 0.03, "HSE06": 0.04}}], "other_atoms_within_4_Å": {"columns": "the atom (and its neighbours), its distance from the defect in Å, its initial-state shift in r²SCAN, and the change in that from the perfect film, in eV", "rows": ["Ga 44 (4 O and 1 H, was 4 O) 1.97 0.08 0.17", "Zn 71 (4 O and 1 H, was 4 O) 2.00 0.20 0.05", "O 98 (InGaZn2, was InGaZn) 2.16 0.14 0.32", "O 79 (InGa3) 2.42 0.29 -0.29", "O 135 (InGa2) 2.62 0.19 -0.12", "O 81 (Ga3Zn) 2.68 0.80 0.36", "O 97 (InGa2) 2.75 0.33 -0.11", "Ga 42 (5 O, was 4 O) 2.76 0.41 0.00", "O 78 (InGa2Zn) 2.93 0.10 0.19", "Ga 50 (4 O) 3.05 0.45 -0.03", "O 149 (In3Ga) 3.13 0.41 -0.13", "Zn 64 (4 O) 3.39 0.44 0.23", "Ga 51 (5 O) 3.58 0.20 0.09", "In 33 (6 O) 3.66 -0.28 -0.28", "O 76 (In2Ga) 3.67 0.12 0.24", "O 73 (In3Ga) 3.69 0.26 -0.06", "O 95 (InGa2) 3.70 -0.21 -0.39", "O 126 (InGaZn) 3.80 -0.30 0.06", "Ga 49 (5 O) 3.84 0.07 0.08", "O 152 (InGa3, was InGa2) 3.87 0.68 0.55", "O 119 (InZn3, was InZn2) 3.93 -0.19 0.23"]}, "initial-state_shifts_in_r²SCAN_of_the_cell's_102_O": {"mean_change_from_the_perfect_film_of_the_14_within_4_Å_eV": 0.02, "greatest_eV": {"here": 0.86, "at_the_same_sites_in_the_perfect_film": 0.91}, "number_over_+0.8_eV": {"here": 1, "at_the_same_sites_in_the_perfect_film": 1}}, "rough_addition_to_the_shifts_beside_the_defect_if_it_were_alone,_with_no_background_or_free_carriers,_as_a_point_charge_in_the_film's_calculated_static_permittivity_eV": -0.18, "mean_seconds_for_one_hole_on_16_vCPUs,_with_the_last_two_starting_from_r²SCAN's_orbitals": {"the start in PBEsol": 243, "r²SCAN": 358, "LAK": 530, "HSE06": 2884}, "run_times": ["r²SCAN ground state, with core levels and field gradients, in VASP, 2 runs (174 to 175 atoms): 491 to 548 s each on 16 vCPUs (AMD EPYC, Intel Xeon).", "single points with a core hole in r²SCAN, then LAK, then HSE06, in VASP, 2 runs (175 atoms): 3,850 to 4,182 s each on 16 vCPUs (AMD EPYC).", "LAK ground state, with core levels and field gradients, in VASP (175 atoms): 932 s on 16 vCPUs (AMD EPYC).", "HSE06 ground state, with core levels and field gradients, in VASP (175 atoms): 3,233 s on 16 vCPUs (AMD EPYC)."]}